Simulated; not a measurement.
{"formula": "MgZrIn", "space_group": "Amm2", "property": "orbital make-up of the electronic states", "method": {"name": "r²SCAN, with Löwdin's projections of the states", "program": "our DFT code", "known_error": "In our tests on 61 crystals, our DFT code and VASP agreed within 0.05 eV on a centre and 1 point on a share nine times in ten, but another choice of orbitals often changes a share by 10 to 60% of itself, and typically moves a centre by 0.1 eV, or by 0.3 for an early metal's d and 0.7 for a metal's p."}, "notes": ["Our DFT code projects the states on free atoms' orbitals, made orthogonal by Löwdin's method, and our own script averages over energy, so counts and shares are approximate.", "A shell's centre is the mean energy of the middle 80% of its filled states, over all its element's atoms, and its marks are the means around their 10% and 90% points. Its count includes its share of the bonds, so a formally empty shell has one too.", "Energies are from the Fermi level, and states are counted down to −17 eV. A shell may have gaps between its marks, so its centre is a mean and needn't be a level. Weight in a distant band can pull a mark far out, and the centre too.", "Densities of states are of both spins, and are converged to about 5%, except beside narrow peaks and in dips. Those at the Fermi level are averaged over about 0.1 eV, so beside a steep edge they take in its tail.", "The rest of the states lies in shells that aren't named, such as most elements' outer s, or in no orbital, as between the atoms. Most metals' empty p shells aren't projected on, so their neighbours' counts and shares take in part of that weight.", "These states are calculated without spin–orbit coupling, which would split In 5p."], "structure": {"cell": {"a": 4.542, "b": 4.192, "c": 13.746}, "sites": [["Mg", "2a", 0, 0, 0], ["Mg", "2a", 0, 0, 0.3287], ["Zr", "2b", 0.5, 0, 0.1594], ["Zr", "2b", 0.5, 0, 0.8364], ["In", "2a", 0, 0, 0.6757], ["In", "2b", 0.5, 0, 0.494]], "relaxed_in": "r²SCAN", "starting_structure": "a calculated one from the Open Quantum Materials Database"}, "values": {"filled_shells": {"Zr 4d": {"electrons_per_atom": 3.4, "centre_eV": -1.29, "lower_mark_eV": -3.9, "upper_mark_eV": -0.3}, "In 5s": {"electrons_per_atom": 1.3, "centre_eV": -5.79, "lower_mark_eV": -7.6, "upper_mark_eV": -2.6}, "In 5p": {"electrons_per_atom": 2.7, "centre_eV": -2.36, "lower_mark_eV": -5.3, "upper_mark_eV": -0.7}}, "states_at_the_fermi_level_per_eV_per_atom": 0.38, "mean_states_per_eV_per_atom_in_ranges_from_the_fermi_level": {"−1.5 to 0 eV": 0.78, "−0.3 to 0 eV": 0.46, "0 to 0.3 eV": 0.38, "0 to 1.5 eV": 0.45}, "shares_at_the_fermi_level_percent": {"Zr 4d": 69, "In 5p": 20, "In 5s": 1, "the rest": 10}, "states_at_the_fermi_level_per_eV_per_atom_of_its_element": {"Zr 4d": 0.78, "In 5s": 0.013, "In 5p": 0.22}}, "ground_state": {"method": "r²SCAN", "program": "our DFT code", "energy_above_hull_meV_per_atom": 21, "magnetic_order": "none"}, "notes_on_the_results": {"notes": ["Within 1.5 eV of the Fermi level the density of states, per eV and atom and averaged over about 0.1 eV, is highest (1.00) at −0.85 eV. It stays above half of that from −2.03 to −0.18 eV, which reaches beyond those 1.5 eV. Within 1.5 eV of the Fermi level it is lowest (0.34) at +0.90 eV."]}, "run_times": {"this_property": ["Our DFT code, r²SCAN single point with density of states (6 atoms, 648 k-points, 3,840-point k-mesh for the density of states): 39 s on 16 vCPUs (AMD EPYC)."]}}